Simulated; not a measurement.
{"formula": "AgHg2RhF8", "space_group": "P2/m", "property": "refractive index and optical absorption", "method": {"name": "r²SCAN+rVV10 by independent particles, moved to HSE06's gap, without excitons, local fields, phonons or spin–orbit coupling", "program": "dft"}, "notes": ["The onsets share the error of HSE06's gap. In our tests on 13 compounds of Ru, Rh or Os without moments, to which it gave under 2.3 eV, HSE06's gap was always wider than the measured one, by 0.35 eV on average.", "The remaining notes are on the crystal's structure and ground state.", "r²SCAN+rVV10 puts Cu's and Ag's filled d levels too high, so such a compound's gap is typically 1 to 2 eV too narrow, and can close."], "caution": "Some of these results are doubtful; see the notes after them.", "structure": {"cell": {"a": 4.225, "b": 7.397, "c": 5.28, "beta": 100.56}, "sites": [["Ag", "1a", 0, 0, 0], ["Hg", "2l", 0.5, 0.2468, 0.5], ["Rh", "1b", 0, 0.5, 0], ["F", "2m", 0.4543, 0, 0.743], ["F", "2n", 0.4239, 0.5, 0.2284], ["F", "4o", 0.0593, 0.2977, 0.766]], "relaxed_in": "r²SCAN+rVV10", "starting_structure": "a calculated one from the Alexandria database"}, "values": {"refractive_index_at_long_wavelengths": 1.86, "electronic_permittivity": 3.45, "refractive_index_at_589_nm": 1.94, "refractive_index_at_589_nm_by_polarisation": {"at 32° from a": 1.85, "along b": 1.96, "at 43° from c": 2.01}, "birefringence_at_long_wavelengths": 0.115, "birefringence_at_589_nm": 0.153, "abbe_number": null, "onset_of_direct_absorption_at_1_per_μm_eV": 2.4, "onset_above_band_gap_eV": 0.32, "onset_of_direct_absorption_at_10_per_μm_eV": 4.09, "direct_absorption_at_589_nm_per_μm": 0, "efficiency_of_an_ideal_solar_cell_0.5_μm_thick_by_direct_absorption_percent": 12.2}, "ground_state": {"method": "r²SCAN+rVV10", "program": "dft", "energy_above_hull_meV_per_atom": 38, "magnetic_order": "none"}, "notes_on_the_results": {"notes": ["The shift to HSE06's gap, of 1.49 eV, is probably set by d or f levels. It would then be false for the other transitions, and this spectrum far from the real one.", "Every transition is moved up by 1.49 eV, which makes the least direct gap 2.20 eV, as in HSE06. The band gap in HSE06 is 2.09 eV, and without phonons nothing is absorbed between the two.", "The transition across r²SCAN+rVV10's least direct gap, at Γ, is forbidden or nearly so: its Kane energy 2|p|²/m is under 0.01 eV. No transition at that point up to 3.0 eV higher has a mean Kane energy of 1 eV.", "Some polarisation reaches 1 per μm at 2.33 eV, and at 2.55 eV all of them do, a spread of 0.23 eV. The first polarisation lies at 37° from a and the last along b, 90° apart.", "Up to 9 eV, the mean ε₂, smoothed by 0.1 eV, has peaks of 1.2 at 4.3 eV, 1.1 at 5.1 eV and 3.2 at 7.7 eV.", "The mean index rises by 0.0795 from 656 to 486 nm, for an Abbe number of 11.9, which doesn't count, since the crystal absorbs at or near those wavelengths.", "Sunlight (AM1.5G) offers 12.7 mA/cm² above the band gap of 2.09 eV, of which a film 500 nm thick on a mirror, with no reflection at its front, absorbs 7.5 by direct transitions. With only the radiative loss of a perfect absorber with that gap, a film's efficiency would be 12.2%. That is as uncertain as the absorption near the edge.", "The shift exceeds the gap that it corrects, so the strength of the absorption near the edge is uncertain. If p, d or f levels of Hg form a band edge, spin–orbit coupling mixes them, which can brighten a weak or forbidden transition, though not one that parity forbids, and can shrink the spread between polarisations.", "Spin–orbit coupling, which is left out, narrows the least direct gap by 0.08 eV, and may move the onsets by as much.", "The remaining notes are on the crystal's structure and ground state.", "The crystal's strongest bonds, judged by their lengths, formed layers before its relaxation, and now form a three-dimensional network."], "on_the_method": {"known_error": "In our test on pyrite, in which so large a shift was set by d levels, this method put the edge of absorption over 1 eV too high."}}, "run_times": {"this_property": ["HSE06 single point with band energies (12 atoms, 90 k-points, bands at 7 k-points): 20 s on 16 vCPUs (Intel Xeon).", "r²SCAN+rVV10 single point with independent-particle optics (12 atoms, 216 k-points, 108-point k-mesh for the optics, 107 bands, k·p interpolation between the k-points): 21 s on 16 vCPUs (Intel Xeon).", "r²SCAN+rVV10 single point with independent-particle optics (12 atoms, 216 k-points, 1 k-point for the optics, 21 empty bands): 24 s on 16 vCPUs (Intel Xeon).", "Together these used 17 vCPU-minutes."]}}